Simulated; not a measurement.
{"step": "Ir(chd)* → Ir* + chd*", "abbreviations": {"chd": "1,3-cyclohexadiene, C6H8"}, "face": "Ir(100)", "about": "Part of a network of reactions for the thermal atomic layer deposition of Ir on itself. The slab was cut from the crystal at rev-vdW-DF2's lattice (a = 3.859 Å), and is 7.7 Å thick, with its lowest 60% of atoms held. In rev-vdW-DF2 its surface energy is 22% above that of the lowest face that was tried, (111). In rev-vdW-DF2's tests of this slab with Cl, CO and an adatom, a finer k-mesh than the energies' moved an energy of adsorption by up to 0.009 eV (0.5%), a wider cell (where the site was the same) by 0.02 eV (0.9%), and more held layers by 0.06 eV (3.3%), where the percentages are of those energies' mean size. This face is as it was cut. A real clean Ir(100) takes on a denser, nearly hexagonal top layer, which many adsorbates undo, and which wasn't calculated.", "method": "Plane-wave PAW DFT in our DFT code. rev-vdW-DF2 made the structures and vibrations, from starts that learned potentials proposed, and r²SCAN+rVV10, optB88-vdW and RPBE are single points on those structures. optB88-vdW is close kin to rev-vdW-DF2, so their agreement shows little, and RPBE has no dispersion, so it binds large fragments too weakly. A star marks what is adsorbed. Each fragment is alone in its cell on a clean face, where a film that grows is crowded and rough. Energies are electronic, with no zero-point energy unless they say so. The slab is Ir80, with its lowest 48 atoms held, in a cell of 1.19 nm² by 25 Å, with a dipole correction. Its k-mesh is 2×2 shifted for structures and 3×3 shifted for energies, which are extrapolated from a Gaussian smearing of 0.2 eV. Each energy had a search for lower electronic states. rev-vdW-DF2's also tested for a magnet, and the other methods have spin only where it found one. Wavenumbers are with the slab held still, so by the reduced mass the stretch of a bond to one of its atoms is too low, by up to about half where that atom is much the lighter. Reactants and products are each at their lowest found, and apart, from runs that aren't among those timed here. Atoms count as bonded within 1.22 times the sum of their covalent radii plus 0.1 Å, and hollows of different stacking aren't told apart.", "search": "The learned potential PET-MAD began 32 scans, and refined the lowest, which it also tried at 24 other places. Another learned potential climbed from 32 copies of the lowest tops. DFT tried 3 of the lowest paths, and a lower one may exist. Moves between sites and conformers are taken to be faster than the step. One calculator jumped between all these structures, which is the likely cause of any warning on its trajectory's energy.", "known_errors": ["Against 15 barriers of small molecules on Ru, Rh, Ir and NiAl, derived from measurements (three are those of functionals that match molecular beams, one of them RPBE), the mean absolute error was 0.41 eV (46% of the mean size) in rev-vdW-DF2, 0.50 (55%) in r²SCAN+rVV10, 0.35 (39%) in optB88-vdW and 0.16 (18%) in RPBE. On average rev-vdW-DF2 put the 7 from the gas 0.56 eV (77%) too low, the 5 splittings on the surface 0.29 eV (31%) too low and the 3 recombinations 0.28 eV (22%) too high. In rev-vdW-DF2, 29 differences between them of over 0.2 eV (0.87 on average) were 58% off, and 86% had the right sign. So rev-vdW-DF2 missed our pass mark (0.2 eV and 25%, with differences under 50% off and 85% right in sign). RPBE met it. Trends between faces are barely tested. No measured case had a halogen, a precursor or a large ligand, or was on Mo or a silicide.", "In all 26 whole reactions that were checked against tabulated enthalpies (of metal halides, carbonyls and RuO₄), all four methods put the way from the gaseous precursor to the film too far uphill, by a mean 1.6 to 1.9 eV a molecule (47% to 57% of the mean size). Their spread doesn't show this error, and how it's shared among the steps is unknown.", "A random 162 steps were searched again on PET-MAD alone, about three times as hard and from another seed. In rev-vdW-DF2 its top was over 0.1 eV lower (about 14% of a typical barrier) in 24, and that much higher in 11. Only 10 of the lower ones were converged saddles that lead to the products, and those were at most 0.5 eV lower.", "As a test of the program alone, VASP made r²SCAN+rVV10 single points on the same structures for 1099 steps of smaller fragments without spin. Its barriers differed from our DFT code's by a mean 0.004 eV (0.6% of their mean size), and by at most 0.03."], "outcome": "The top is a saddle that was converged on DFT's forces, with a negative curvature along its mode. DFT relaxations from its two sides gave the structures before and after it. Those could stop at 0.05 eV/Å, so either may be a shelf and no true minimum. The saddle's mode hardly changes the reacting Ir–C distance, so it's mainly another motion, such as a turn, a slide or an approach to the slab.", "top_above_the_reactants_eV": {"rev-vdW-DF2": 1.16, "r²SCAN+rVV10": 1.19, "optB88-vdW": 1.1, "RPBE": 1.69, "range": "0.59 eV, 46% of their mean size (0.09 eV without RPBE)"}, "reaction_energy_eV": {"rev-vdW-DF2": -0.11, "r²SCAN+rVV10": -0.12, "optB88-vdW": -0.08, "RPBE": 0.52, "range": "0.64 eV, 308% of their mean size (0.04 eV without RPBE)", "signs": "differ, but only by RPBE's"}, "rates": {"about": "By transition-state theory, at kT/h over the highest in free energy of the top and the two sides, with no tunnelling, diffusion or count of equivalent paths. Where two fragments meet, a constant is per site, and is to be multiplied by both coverages. The adsorbate's atoms vibrate harmonically on a rigid slab, with imaginary modes and those under 50 cm⁻¹ raised to that, which understates the entropy of what is loosely bound.", "°C": [200, 300, 400], "forward": {"rev-vdW-DF2_zero_point_change_to_the_top_eV": -0.14, "rev-vdW-DF2_prefactor_over_the_top_at_300_°C_per_s": "1.1e+12", "log10_rate_constant_per_s": {"rev-vdW-DF2": [1.1, 3.1, 4.4], "r²SCAN+rVV10": [0.7, 2.7, 4.2], "optB88-vdW": [1.7, 3.5, 4.8], "RPBE": [-4.5, -1.6, 0.5], "range": [6.2, 5.1, 4.3], "range_without_RPBE": [1.0, 0.8, 0.6]}}, "backward": {"rev-vdW-DF2_zero_point_change_to_the_top_eV": -0.08, "rev-vdW-DF2_prefactor_over_the_top_at_300_°C_per_s": "1.6e+13", "log10_rate_constant_per_s": {"rev-vdW-DF2": [0.5, 2.8, 4.4], "r²SCAN+rVV10": [0.0, 2.4, 4.0], "optB88-vdW": [1.4, 3.5, 5.0], "RPBE": [1.6, 3.7, 5.1], "range": [1.6, 1.3, 1.1], "range_without_RPBE": [1.4, 1.1, 1.0]}}}, "in_rev-vdW-DF2": {"apart": {"Ir(chd)*": "Ir to 4 Ir", "Ir*": "Ir to 4 Ir", "chd*": "C to 1 Ir (×4)"}, "along_the_path": {"before": {"eV_against_the_top_on_the_structures_mesh": -0.81, "parting_Ir1–C6_Å": 2.12, "bonded": "Ir to 4 Ir; C to 1 Ir (×3)"}, "top": {"eV_against_the_top_on_the_structures_mesh": 0.0, "parting_Ir1–C6_Å": 3.75, "bonded": "Ir to 4 Ir; C to 1 Ir (×2)"}, "after": {"eV_against_the_top_on_the_structures_mesh": -0.09, "parting_Ir1–C6_Å": 4.07, "bonded": "Ir to 4 Ir; C to 1 Ir (×2)"}}, "at_the_top": {"bonds_to_the_slab_Å": {"Ir1–Ir(s)": [2.52, 2.54, 2.54, 2.57], "C2–Ir(s)": [2.15], "C14–Ir(s)": [2.35]}, "own_bonds_Å": {"C2–C4": 1.46, "C4–C6": 1.36, "C6–C8": 1.48, "C8–H10": 1.16, "C8–C11": 1.53, "C2–C14": 1.47, "C11–C14": 1.52}, "bader_charge_e": -0.12, "bader_charges_e": {"Ir1": -0.12, "C2": -0.1, "C4": -0.03, "C6": -0.02, "C8": 0.02, "C11": 0.05, "C14": -0.14}, "work_function_eV": {"clean": 5.81, "with_it": 4.71}, "d_band_centre_of_the_bonded_atoms_when_clean_eV": -2.02, "largest_move_of_a_slab_atom_Å": 0.1, "wavenumbers_cm-1": "68i 66 90 94 97 135 151 173 251 295 359 475 503 530 652 710 743 838 880 897 919 936 954 1000 1055 1071 1103 1129 1183 1232 1269 1309 1320 1332 1374 1391 1550 2196 2855 2861 2872 2893 2994 3061 3080", "structure_Å": "Ir1 0.00 0.00 1.68; C2 -1.99 4.26 2.16; H3 -3.09 4.28 2.21; C4 -1.38 3.21 2.97; H5 -2.01 2.35 3.21; C6 -0.11 3.31 3.44; H7 0.32 2.51 4.05; C8 0.72 4.47 3.05; H9 1.59 4.61 3.70; H10 1.20 4.21 2.02; C11 -0.08 5.76 2.88; H12 0.57 6.55 2.45; H13 -0.37 6.12 3.89; C14 -1.36 5.59 2.09; H15 -2.11 6.39 2.28; Ir(s) -1.42 -1.41 0.06; Ir(s) -1.43 1.33 0.06; Ir(s) 1.36 -1.41 0.07; Ir(s) 1.37 1.36 0.06; Ir(s) -1.43 4.06 0.09; Ir(s) -1.39 6.79 0.06"}}, "run_times": ["a search for a fragment's poses with the learned potential PET-MAD (95 atoms): 585 s on 16 vCPUs (Intel Xeon).", "a search for a step's saddles with the learned potential PET-MAD (95 atoms): 1,841 s on 16 vCPUs (AMD EPYC).", "rev-vdW-DF2 search for a saddle and its ends in our DFT code, with the learned potential PET-MAD choosing the steps, 2 runs (95 atoms): 783 to 1,355 s each on 16 vCPUs (AMD EPYC, Intel Xeon).", "rev-vdW-DF2 relaxation of a slab in our DFT code (80 atoms): 58 s on 16 vCPUs (Intel Xeon).", "rev-vdW-DF2 single point on a slab in our DFT code, with a search for lower electronic states, 3 runs (80 to 95 atoms): 29 to 641 s each on 16 vCPUs (AMD EPYC).", "r²SCAN+rVV10 single point on a slab in our DFT code, with a search for lower electronic states, 2 runs (80 to 95 atoms): 193 to 265 s each on 16 vCPUs (AMD EPYC).", "optB88-vdW single point on a slab in our DFT code, with a search for lower electronic states, 2 runs (80 to 95 atoms): 49 to 60 s each on 16 vCPUs (AMD EPYC).", "RPBE single point on a slab in our DFT code, with a search for lower electronic states, 2 runs (80 to 95 atoms): 56 to 144 s each on 16 vCPUs (AMD EPYC, Intel Xeon).", "searches for saddles and their ends with a learned potential, and not DFT (95 atoms): 36 s on one shared H100.", "rev-vdW-DF2 force constants of an adsorbate by finite differences in our DFT code, 3 runs (95 atoms): 1,034 to 1,334 s each on 16 vCPUs (Intel Xeon)."]}